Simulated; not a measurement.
{"formula": "Sr2PdPt4Ga3", "space_group": "P-4m2", "property": "optical response and colour of a metal", "method": {"name": "r²SCAN", "program": "dft", "known_error": "In our tests on 21 metals, its reflectance near 633 nm missed the measured one by 4 percentage points in the median, but by 19 to 28 in copper, TiN and AuAl₂, and in an earlier test by 38 in VN."}, "notes": ["The spectrum is that of independent particles, without local fields or spin–orbit coupling. The free electrons' damping isn't calculated, but taken as 0.1 eV. The transitions between bands are smeared by 0.1 eV, and their lifetimes, which would smooth peaks and dips, are left out.", "A reflectance is a flat surface's at normal incidence, and the colour is that of its mirror reflection in daylight. They and ε are means over polarisations. The film is free-standing and has that mean ε, and the sunlight is AM1.5G. The sphere is far smaller than the wavelength, and a value for a range is a mean over photon energy.", "The lowest plasmon is taken as the first energy at which ε₁ rises through zero with an ε₂ under 2, or under 5 if that zero is sharp. The strongest peak of energy loss can lie far higher. Over 8 eV ε₁ often grazes zero, so the plasmon can be many eV wide, and another zero could have counted. Its energy hasn't been tested against measurement."], "values": {"unscreened_plasma_energy_of_free_electrons_eV": 3.33, "least_unscreened_plasma_energy_over_polarisations_eV": 3.12, "polarisation_of_plasmon_and_onset": "none, as they are those of the mean ε", "lowest_plasmon_eV": 13.0, "interband_onset_eV": null, "reflectance_percent": {"450 nm": 49, "550 nm": 51, "633 nm": 57, "650 nm": 58}, "permittivity_at_633_nm": {"ε1": -5.3, "ε2": 15}, "interband_ε2": {"0.5 eV": 87, "0.75 eV": 58, "1 eV": 44, "1.25 eV": 33, "1.5 eV": 21, "2 eV": 15, "3 eV": 11, "5 eV": 5.5}, "plasmonic_quality_−ε1/ε2_at_633_nm": 0.35, "colour_CIELAB": {"L*": 78, "a*": 4, "b*": 3, "C*": 5}, "sunlight_absorbed_by_an_opaque_piece_percent": 39, "daylight_through_a_10_nm_film_percent": 32, "width_of_hyperbolic_range_eV": 0.0, "absorption_of_a_small_sphere_in_water_um2_per_um3": {"400 to 700 nm": 21, "700 to 1350 nm": 5.4}, "mean_interband_ε2_from_800_to_2500_nm": 46}, "structure": {"cell": {"a": 4.207, "c": 11.017}, "sites": [["Sr", "2g", 0, 0.5, 0.2441], ["Pd", "1a", 0, 0, 0], ["Pt", "1c", 0.5, 0.5, 0.5], ["Pt", "1d", 0, 0, 0.5], ["Pt", "2g", 0, 0.5, 0.8516], ["Ga", "1b", 0.5, 0.5, 0], ["Ga", "2g", 0, 0.5, 0.6285]], "relaxed_in": "r²SCAN", "starting_structure": "a calculated one from the Alexandria database"}, "ground_state": {"method": "r²SCAN", "program": "dft", "energy_above_hull_meV_per_atom": 70, "magnetic_order": "none"}, "notes_on_the_results": {"notes": ["The free electrons' plasma energy is 3.33 eV (3.4 across c and 3.1 along c). The mean ε₁ first rises through zero at 6.91 eV, but with an ε₂ of 3.4 that is too damped to count as a plasmon. With such a loss a zero counts only if its width is under a fifth of its energy, and this one's width is 3.96 eV. The lowest zero that is sharp, or has little loss, is the plasmon at 13.00 eV.", "The mean ε₂ of the transitions between bands is already over 1 at 0.3 eV, the lowest energy that is looked at, so no onset is given. A clear window, in which it stays under 1 just above the plasmon, is looked for only where the plasmon lies under 5 eV.", "At 633 nm, depending on the polarisation, it reflects 60% across c and 53% along c, a contrast of 7 points.", "The absorption of a small sphere of it in water has no strong, clear peak between 0.5 and 5 eV, but rises to 73 μm² per μm³ by 5 eV. The sphere's plasmon needs ε₁ near −3.5 and a small ε₂.", "From 4.26 eV to 5.62 eV, ε₁ is negative for one polarisation and positive for another, and that is the widest of several such stretches. But to count as hyperbolic it has to be larger in size than ε₂ in both, and no such range is 0.05 eV wide. Within that stretch it comes nearest at 5.24 eV, where ε is −0.86 + 5.0i across c and 1.3 + 5.5i along c."]}, "run_times": {"this_property": ["r²SCAN single point with independent-particle optics (10 atoms, 300 k-points, 75-point k-mesh for the optics, 171 bands, k·p interpolation between the k-points): 1.7 min on 4 vCPUs (AMD EPYC)."]}}